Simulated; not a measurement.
{"formula": "CaB2C2", "space_group": "I4/mcm", "property": "point defect", "of": {"defect": "C vacancy"}, "method": {"name": "r²SCAN supercell at one k-point, searched from several starting structures in PBEsol, corrected for its size, and set against HSE06's band edges", "program": "VASP 6.6.1, with our DFT code for the band edges and the permittivity, and pydefect 0.10.1 for the correction", "known_error": "Seven anion vacancies' levels were 0.6 eV from measured ones on average; formation energies were 0.5 eV off for Schottky and Frenkel pairs, nearly all in halides, and a like calculation of neutral oxygen vacancies was 0.8 eV off."}, "notes": ["Charges from +4 to +2 were calculated, in a supercell of 80 atoms whose images lie 10.6 Å apart. There, at one mean-value k-point, away from Γ, VASP relaxed seven defect structures with PBEsol, and then, with r²SCAN, the best at each charge that the defect held. A relaxation stops, often at its first step in the second functional, once it is predicted to gain under 4 meV more in the first or 8 meV in the second, and that gain is counted. One that runs out of steps may have up to 50 meV left. The size correction (after Kumagai and Oba) uses a static permittivity of 16 to 20 by axis."], "caution": "Some of these results are doubtful; see the notes after them.", "values": {"host_band_gap_eV": 1.0, "stable_charges": [2, 1], "further_charges_may_be_stable": true, "transition_levels": [{"charges": "+2/+1", "above_valence_band_eV": null, "below_conduction_band_eV": null}], "formation_energy_with_fermi_level_at_valence_band_top_eV": {"+4": 0.66, "+3": 0.7, "+2": 0.63, "+1": null}, "formation_energy_with_fermi_level_in_mid_gap_eV": 1.62, "growth_for_these_energies": {"favours_the_defect": "most", "chemical_potentials_from_elements_at_0_K_eV": {"C": -0.5}, "in_equilibrium_with": ["elemental Ca", "solid CaB₄ from the Materials Project"]}, "opposite_growth": {"chemical_potentials_from_elements_at_0_K_eV": {"C": -0.05}, "in_equilibrium_with": ["solid CaB₂C₄ from our own calculations"], "adds_to_formation_energy_eV": 0.45}}, "structure": {"cell": {"a": 5.346, "c": 7.391}, "sites": [["Ca", "4a", 0, 0, 0.25], ["B", "8h", 0.1385, 0.6385, 0], ["C", "8h", 0.3404, 0.8404, 0]], "relaxed_in": "r²SCAN", "starting_structure": "a calculated one from the Materials Project"}, "ground_state": {"method": "r²SCAN", "program": "our DFT code", "energy_above_hull_meV_per_atom": 0, "magnetic_order": "none"}, "notes_on_the_results": {"notes": ["Aligned by the mean electrostatic potential, HSE06's valence-band top lies 0.26 eV below r²SCAN's, and its conduction-band bottom 0.05 eV above r²SCAN's, whose gap is 0.68 eV with the supercell's settings. Unless it is said below, a deep level stays put while those edges move, so its depth changes by that edge's shift.", "The level (+2/+1) isn't settled: at a charge of +1, its electron might trap itself in so polar a crystal, and no distortion that would trap it was calculated. It isn't known whether the defect can turn negative.", "At a charge of +2, its 3 nearest B (at first 1.53 to 1.60 Å away) move by up to 0.3 Å outwards.", "These further numbers aren't settled. With a calculated band mass of 0.64 free-electron masses, a hydrogen-like model would bind the electron at a charge of +1 by roughly 0.099 eV.", "Whether a charge more negative than +1 is stable isn't known, since that turns on an energy that this method can't give.", "These numbers aren't settled, and are only for information. With the Fermi level at the valence-band top, the formation energy came out at 1.53 eV or less at a charge of +1 and 2.50 eV or less at 0. A bound isn't a run's energy, but that of the next charge with a weakly bound carrier added.", "The remaining notes are on the crystal's structure and ground state.", "At its size, the gap in r²SCAN is typically 20 to 40% too narrow, by our tests, and can be under half the real one."]}, "run_times": {"this_property": ["Our DFT code, r²SCAN single point (10 atoms, 5×5×5 k-mesh): 6 s on 4 vCPUs (AMD EPYC).", "Our DFT code, HSE06 single point with band energies (10 atoms, 5×5×5 k-mesh, bands at 6 k-points): 40 s on 16 vCPUs (AMD EPYC).", "Our DFT code, r²SCAN single point with band energies (10 atoms, 6×6×6 k-mesh, bands at 4 k-points): 8 s on 4 vCPUs (AMD EPYC).", "Our DFT code, r²SCAN DFPT Γ-point phonons, permittivity and Born charges with their ground state (10 atoms, 192 k-points, 9×9×9 k-mesh for the density and further k-points of its own for the field's response): 22 s on 16 vCPUs (AMD EPYC).", "pydefect, finite-size charge corrections, 10 runs: 2 to 3 s each on 4 vCPUs, summing to 21 s.", "Its runs, timed or not, include those on the perfect crystal, and any on an element, but not those behind its hull of competing phases."]}}